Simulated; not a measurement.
{"formula": "CaAl4O7", "space_group": "C2/c", "property": "relaxed structure and ground state", "method": {"name": "revPBE", "program": "dft", "in_general": "The crystal is relaxed with density functional theory in a plane-wave PAW code, using revPBE, a GGA functional, with spin. DFT starts from a learned potential's guess (PET-MAD or PET-OMat) where that lies near the starting structure, and from the starting structure too where the guess goes far. A few collinear magnetic orders are tried wherever a moment survives, and the relaxation keeps the starting symmetry unless such an order lowers it. All this is at 0 K, for perfectly ordered crystals, without zero-point energy, spin–orbit coupling, a Hubbard U or long-range dispersion forces."}, "values": {"volume_Å3_per_atom": 13.05, "density_g_per_cm3": 2.76, "formation_energy_eV_per_atom": -2.888, "band_gap_eV": 4.02, "least_direct_gap_eV": 4.02, "magnetic_order": "none"}, "structure": {"cell": {"a": 13.066, "b": 9.021, "c": 5.531, "beta": 106.08}, "sites": [["Ca", "4e", 0, 0.1968, 0.25], ["Al", "8f", 0.1206, 0.439, 0.7459], ["Al", "8f", 0.1635, 0.0852, 0.8066], ["O", "4e", 0, 0.4701, 0.25], ["O", "8f", 0.1163, 0.0547, 0.0742], ["O", "8f", 0.1185, 0.2535, 0.6517], ["O", "8f", 0.1928, 0.445, 0.0807]], "relaxed_in": "revPBE", "starting_structure": "a measured one from the Crystallography Open Database", "before_relaxation": {"space_group": "C2/c", "cell": {"a": 12.886, "b": 8.883, "c": 5.442, "beta": 106.9}, "sites": [["Ca", "4e", 0, 0.1894, 0.25], ["Al", "8f", 0.1212, 0.4414, 0.7419], ["Al", "8f", 0.163, 0.0854, 0.8076], ["O", "4e", 0, 0.4714, 0.25], ["O", "8f", 0.1155, 0.0514, 0.0653], ["O", "8f", 0.1183, 0.2535, 0.6483], ["O", "8f", 0.1952, 0.443, 0.0829]]}}, "measured": ["Measured at 295 K: a = 12.886 Å, b = 8.883 Å, c = 5.442 Å and β = 106.90° (Personal communication to COD, 2012; COD 3500014). The relaxed volume is 5.1% larger. In the measured cell, the relaxed fractional coordinates put every atom within 0.07 Å of its measured place."], "notes_on_the_results": {"notes": ["Relaxed CaAl₄O₇: space group C2/c, 24 atoms in the primitive cell, 13.05 Å³ per atom, 2.76 g/cm³", "Neighbours: Ca has 7 O (4 at 2.39, 1 at 2.47 and 2 at 3.03 Å). Al1 and Al2 have 4 O at 1.75 to 1.83 Å [AlO₄ tetrahedron, angles 101 to 120°]. O1 and O3 have 2 Al at 1.75 to 1.78 Å (125 to 135° apart) and 1 Ca at 2.39 to 2.47 Å. O2 has 2 Al at 1.78 Å (125° apart) and 2 Ca at 2.39 and 3.03 Å. O4 has 3 Al (1 at 1.82 and 2 at 1.83 Å). The shortest Al–Al distance is 2.98 Å and Ca–Al 3.28 Å.", "Formation energy: −2.888 eV per atom, from fcc Ca (space group Fm-3m), fcc Al (space group Fm-3m) and O₂ molecules.", "Magnetism: no moments survive from a start with parallel spins.", "Band gap (revPBE): 4.02 eV, direct, at Γ."]}, "run_times": {"this_calculation": ["revPBE single point (24 atoms, 36 k-points, spin-polarised): 13 s on 4 vCPUs (AMD EPYC).", "revPBE single point (24 atoms, 135 k-points): 8 s on 16 vCPUs (AMD EPYC).", "revPBE relaxation (24 atoms, 36 k-points, 7 steps): 5 s on 16 vCPUs (AMD EPYC).", "revPBE single point with band energies (24 atoms, 32 k-points, bands at 78 k-points): 6 s on 16 vCPUs (AMD EPYC).", "revPBE single point with band energies (24 atoms, 32 k-points, bands at 5 k-points): 7 s on 4 vCPUs (AMD EPYC).", "Together these used 6.4 vCPU-minutes."]}}